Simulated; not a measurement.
{"guest": "B", "face": "NiAl(100)", "about": "B in place of Ni, from the face inwards. That bears on whether it gathers at the face of a growing film of NiAl, or is buried in it. The face was cut from the crystal with a = 2.88 Å, with Al outermost.", "method": "Plane-wave PAW DFT in VASP 6.6.1, with its usual datasets at 450 eV. rev-vdW-DF2 made the structures, from the proposals of the learned potential PET-MAD. RPBE, BEEF-vdW and r²SCAN+rVV10 are single points on those, with all lengths scaled to each one's own lattice. The face is an ideal one, in a small cell with no other defect, and energies are electronic unless they say otherwise. The slab is Al40Ni32, 11.5 Å thick with its lowest 24 atoms held, in a cell of 0.66 nm² by 25 Å. Its k-mesh is 3×3 for structures and 4×4 shifted for energies, which are extrapolated from a Gaussian smearing of 0.2 eV, and have a dipole correction. The slab's runs have no spin, and each state was tested for a magnet from one start in rev-vdW-DF2. Against rev-vdW-DF2's, lengths are +1.3% in RPBE, +0.7% in BEEF-vdW, -0.7% in r²SCAN+rVV10. The guest is counted from BH3 less 3/2 H2, in the gas, and the atom that it replaces from ferromagnetic solid Ni, which needn't be in equilibrium with this compound.", "search": "One Ni atom was replaced in each of 2 of its planes. At each site, PET-MAD relaxed 32 starts up to 1.5 Å off the site, and DFT the lowest one or two that stayed within 2.4 Å of it and left the other atoms on theirs. Any structure in which whole planes of the film had slid was set aside, even if lower, since these values are for the unfaulted film. The guest may be lower between the atoms, on top of the face, or where a neighbour has filled the site, none of which is sought here, and nor is any barrier.", "known_errors": ["Our check against measurements, mostly quoted ones, had only lone atoms in pure metals, with no halogen and only two on a lattice site. It added the interstitials' zero-point energies. For the deepest H's energy against the enthalpy of solution in the bulk, in 14 cases (H), rev-vdW-DF2 was off by a mean 0.11 eV (24% of their mean size), and by 21% in the changes between them, which met our mark. The first figure is 42% in RPBE, 52% in BEEF-vdW and 23% in r²SCAN+rVV10. For the face's state against the deepest, beside the enthalpy of segregation, in 15 cases (C, S, Si and H), rev-vdW-DF2 was off by a mean 0.29 eV (23% of their mean size), and by 56% in the changes between them, which missed our mark. The first figure is 25% in RPBE, 25% in BEEF-vdW and 30% in r²SCAN+rVV10. Those on a lattice site were off by 0.70 eV (50%) and 0.75 eV (79%), against measurements that we had marked beforehand as weak.", "In random samples, the differences between a case's states and tops moved by a mean 0.01 eV (1% of their mean size) and at most 0.10 eV, in 174 cases, with two more k-points each way in rev-vdW-DF2. Lone atoms' formation energies then moved by a mean 0.01 eV (1% of their mean size) and at most 0.14 eV, in 171 cases. The Bader charges' grid wasn't tested.", "Our DFT code, a second code with its own datasets, differed on the energies between states and tops by a mean 0.02 eV (1% of their mean size) and at most 0.14 eV, in 122 cases, and in r²SCAN+rVV10 by a mean 0.02 eV (1% of their mean size) and at most 0.15 eV, in 122 cases. It didn't repeat the formation energies.", "On lattice sites, a larger slab moved those differences in rev-vdW-DF2 by a mean 0.11 eV (13% of their mean size) and at most 0.53 eV, in 18 cases, and the formation energies by a mean 0.09 eV (5% of their mean size) and at most 0.59 eV, in 20 cases.", "Between the atoms, a larger slab moved those differences in rev-vdW-DF2 by a mean 0.08 eV (4% of their mean size) and at most 0.37 eV, in 9 cases, and the formation energies by a mean 0.05 eV (4% of their mean size) and at most 0.20 eV, in 9 cases.", "With three times the starts, on the same potential, 1 of 119 states and 1 of 15 tops were new or over 0.05 eV lower."], "sites": [{"site_under_the_outermost_atoms_Å": 1.4, "the_guest_lies": "beside or over the vacancy, rather than in it", "formation_energy_eV": {"rev-vdW-DF2": 0.05, "RPBE": 0.25, "BEEF-vdW": 0.3, "r²SCAN+rVV10": 0.07, "range": "0.25 eV, 149% of their mean size", "signs": "agree"}, "energy_over_that_at_4.3_Å_eV": {"rev-vdW-DF2": -1.71, "RPBE": -1.77, "BEEF-vdW": -1.67, "r²SCAN+rVV10": -1.83, "range": "0.16 eV, 9% of their mean size", "signs": "agree"}, "in_rev-vdW-DF2": {"move_off_the_site_Å": 2.17, "height_over_the_clean_face's_outermost_atoms_Å": 0.81, "nearest_neighbours_Å": {"Al": [2.11, 2.11, 2.11, 2.11]}, "bader_charge_e": -2.62, "largest_move_of_a_film_atom_Å": 0.2, "it_and_its_neighbours_Å": "B 0.00 0.00 0.81; Al -1.94 0.00 -0.02; Al 1.94 0.00 -0.02; Al 0.00 -1.94 -0.02; Al 0.00 1.94 -0.02"}}, {"site_under_the_outermost_atoms_Å": 4.3, "the_guest_lies": "in the site", "formation_energy_eV": {"rev-vdW-DF2": 1.76, "RPBE": 2.01, "BEEF-vdW": 1.97, "r²SCAN+rVV10": 1.9, "range": "0.25 eV, 13% of their mean size", "signs": "agree"}, "in_rev-vdW-DF2": {"move_off_the_site_Å": 0.16, "height_over_the_clean_face's_outermost_atoms_Å": -4.46, "nearest_neighbours_Å": {"Al": [2.39, 2.39, 2.39, 2.39, 2.5, 2.51, 2.51, 2.51], "Ni": [2.64]}, "bader_charge_e": -1.85, "largest_move_of_a_film_atom_Å": 0.19, "it_and_its_neighbours_Å": "B 0.00 0.00 -4.46; Al 0.00 -2.03 -5.72; Al 2.03 0.00 -5.72; Al -2.03 0.00 -5.72; Al 0.00 2.03 -5.72; Al 0.00 -1.97 -2.91; Al 1.97 0.00 -2.91; Al -1.97 0.00 -2.91; Al 0.00 1.97 -2.91; Ni 0.00 0.00 -7.11"}}], "doubts": ["Some of these results are doubtful; see the notes after them."], "notes_on_the_results": {"doubts": ["The clean slab may be a magnet, as its test with spin gave no usable energy."]}, "run_times": ["rev-vdW-DF2 single points on a crystal at several volumes in VASP, 2 runs (1 to 2 atoms): 356 to 381 s each on 16 vCPUs (AMD EPYC).", "RPBE single points on a crystal at several volumes in VASP, 2 runs (1 to 2 atoms): 28 to 41 s each on 16 vCPUs (AMD EPYC).", "BEEF-vdW single points on a crystal at several volumes in VASP, 2 runs (1 to 2 atoms): 380 to 385 s each on 16 vCPUs (AMD EPYC).", "r²SCAN+rVV10 single points on a crystal at several volumes in VASP, 2 runs (1 to 2 atoms): 86 to 106 s each on 16 vCPUs (AMD EPYC).", "a search with the learned potential PET-MAD, 3 runs (72 atoms): 48 to 87 s each on 16 vCPUs (AMD EPYC, Intel Xeon).", "rev-vdW-DF2 relaxation of a slab in VASP, with the learned potential PET-MAD choosing the steps, 5 runs (72 atoms): 341 to 698 s each on 16 vCPUs (AMD EPYC, Intel Xeon).", "rev-vdW-DF2 single point on a slab in VASP, with Bader's charges by critic2, 4 runs (72 atoms): 489 to 599 s each on 16 vCPUs (AMD EPYC, Intel Xeon).", "RPBE, BEEF-vdW and r²SCAN+rVV10 single points on a slab in VASP, 3 runs (72 atoms): 2,121 to 2,759 s each on 16 vCPUs (AMD EPYC, Intel Xeon).", "rev-vdW-DF2 test for spin in VASP, 3 runs (72 atoms): 1,933 to 7,125 s each on 16 vCPUs (AMD EPYC).", "rev-vdW-DF2 relaxation of a molecule, and its single points in four functionals, in VASP, 2 runs (2 to 4 atoms): 132 to 462 s each on 16 vCPUs (AMD EPYC)."]}